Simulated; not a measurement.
{"fragment": "NH2", "formula": "H2N", "covered_by": "PhEt*, 3 in the cell, or 1.7 a nm²", "abbreviations": {"PhEt": "ethylbenzene, C8H10"}, "face": "Mo(110)", "about": "Part of a network of reactions for the thermal atomic layer deposition of Mo on itself. The slab was cut from the crystal at rev-vdW-DF2's lattice (a = 3.149 Å), and is 6.7 Å thick, with its lowest 50% of atoms held. In rev-vdW-DF2's tests of this slab with Cl, CO and an adatom, a finer k-mesh than the energies' moved an energy of adsorption by up to 0.03 eV (1.5%), a wider cell (where the site was the same) by 0.02 eV (0.8%), and more held layers by 0.02 eV (0.9%), where the percentages are of those energies' mean size. ", "method": "Plane-wave PAW DFT in our DFT code. rev-vdW-DF2 made the structures and vibrations, from starts that learned potentials proposed, and r²SCAN+rVV10, optB88-vdW and RPBE are single points on those structures. optB88-vdW is close kin to rev-vdW-DF2, so their agreement shows little. RPBE has no dispersion, so it binds large fragments too weakly, to the slab and to each other. A star marks what is adsorbed. Energies are electronic, with no zero-point energy unless they say so. PET-MAD ran with D3 dispersion. The slab is Mo100, with its lowest 50 atoms held, in a cell of 1.75 nm² by 25 Å, with a dipole correction. Its k-mesh is 2×2 shifted for structures and 3×3 for energies, which are extrapolated from a Gaussian smearing of 0.2 eV. Each energy had a search for lower electronic states. rev-vdW-DF2's also tested for a magnet, and the other methods have spin only where it found one. In a bond or a structure the slab's atoms are marked (s) and the layer's (l), and z is from the slab's highest atom under the layer alone. Atoms count as bonded within 1.22 times the sum of their covalent radii plus 0.1 Å, and hollows of different stacking aren't told apart. Wavenumbers are with the slab held still, so by the reduced mass the stretch of a bond to one of its atoms is too low, by up to about half where that atom is much the lighter. The layer is held still too, so the stretch of a heavy atom's bond to one of its light atoms can be several times too low. The layer's copies are spectators, and whatever the equation names is added to them. Every structure has that same count, which stay whole on the slab but are arranged anew, and its energy is taken against the layer alone, as its own search arranged it, which needn't be the lowest way. What is added can squeeze the spectators into the rest of a small cell, which can cost more than on a wide face at this coverage. Only a metal atom that is added, bare or in a complex, may bond to spectators, and not if one of its ligands is their like. Any other bond to one counts as another species, and so as another step. Whether such a layer would form, or last at a process's temperature, isn't tested here.", "the_layer_alone_in_rev-vdW-DF2": {"copies_by_their_bonds": {"C to 1 Mo (×3); C to 2 Mo (×2); C to 3 Mo": 3}}, "known_errors": ["Against 9 binding energies of H, O and small molecules on Ru, Rh and Ir, derived from measurements, the mean absolute error was 0.33 eV (29% of the mean size) in rev-vdW-DF2, 0.49 (43%) in r²SCAN+rVV10, 0.33 (29%) in optB88-vdW and 0.29 (25%) in RPBE. In rev-vdW-DF2, all of them were too strong. RPBE's error is mostly that of NH₃ and two alkanes, which it binds too weakly or not at all. In rev-vdW-DF2, 7 differences between them of over 0.2 eV (0.61 on average) were 25% off, and 100% had the right sign. So rev-vdW-DF2 missed our pass mark (0.2 eV and 25%, with differences under 50% off and 85% right in sign). Trends between faces are barely tested. No measured case had a halogen, a precursor or a large ligand, or was on Mo or a compound.", "That check is of clean faces. Among spectators only two values were checked, water's binding among O on Ru and CO's barrier to burning among O on Rh (with 0.44 of a layer, against the measured 0.5), and the mean absolute error was 0.18 eV (20% of the mean size) in rev-vdW-DF2, 0.33 (37%) in r²SCAN+rVV10, 0.18 (21%) in optB88-vdW and 0.27 (30%) in RPBE. These are too few for a pass.", "A lower arrangement may exist. A fragment that is no step's reactant has seldom had such a start.", "Of 161 random states and tops on covered faces, a search twice as long from another seed found one lower by over 0.1 eV for 29 (18%), by 1.12 eV at most, and only a higher one for 25. It found one for 1 of the 2 that had none.", "In 14 random cases with no spin in the narrower cells, VASP's r²SCAN+rVV10 gave the saddles' heights over their two ends within 0.008 eV of this program's on average (1.0% of their mean size), and 0.04 eV at worst."], "search": "The learned potential PET-MAD relaxed 56 starts, and then 32 changes to the lowest. Some were set aside, as a spectator broke up (2 starts). Another learned potential relaxed the lowest again. DFT relaxed 4 of the proposed structures.", "reaction": "NH3(g) → NH2* + 0.5 H2(g)", "its_energy_eV": {"covered": {"rev-vdW-DF2": -1.11, "r²SCAN+rVV10": -1.18, "optB88-vdW": -1.15, "RPBE": -0.46, "range": "0.72 eV, 74% of their mean size (0.07 eV without RPBE)", "signs": "agree"}, "clean": {"rev-vdW-DF2": -1.24, "r²SCAN+rVV10": -1.3, "optB88-vdW": -1.27, "RPBE": -0.73}}, "rise_from_the_clean_face_eV": {"rev-vdW-DF2": 0.13, "r²SCAN+rVV10": 0.12, "optB88-vdW": 0.11, "RPBE": 0.27, "range": "0.16 eV, 102% of their mean size (0.02 eV without RPBE)", "signs": "agree"}, "in_rev-vdW-DF2": {"bonded": "N to 2 Mo", "bonded_on_the_clean_face": "N to 2 Mo", "bonds_to_the_slab_Å": {"N1–Mo(s)": [2.18, 2.19]}, "own_bonds_Å": {"N1–H2": 1.02, "N1–H3": 1.02}, "bader_charge_e": -0.53, "bader_charges_e": {"N1": -1.2, "H2": 0.33, "H3": 0.34}, "work_function_eV": {"the_layer_alone": 3.58, "with_it": 3.48}, "wavenumbers_cm-1": "179 289 459 609 635 659 1495 3328 3404", "to_the_nearest_spectators_Å": ["H2–H(l) 2.08", "H3–H(l) 3.11", "N1–H(l) 3.65"], "structure_Å": "N1 0.00 0.00 1.65; H2 0.04 -0.79 2.30; H3 -0.04 0.85 2.22; Mo(s) -1.34 -0.01 -0.06; Mo(s) 1.35 -0.06 -0.07; H(l) -0.25 -2.85 2.09; H(l) 0.97 3.73 2.81; H(l) -3.48 -0.51 2.65"}, "notes": ["Some of the clean face's values are from a cell of another width."], "run_times": ["a search for a fragment's layers with the learned potential PET-MAD (226 atoms): 3,383 s on 16 vCPUs (AMD EPYC).", "anneals by molecular dynamics, and relaxations with a learned potential, and not DFT (154 atoms): 136 s on one shared H100.", "relaxations with a learned potential, and not DFT, 2 runs (154 to 157 atoms): 2 s each on one shared H100.", "rev-vdW-DF2 relaxation of a slab in our DFT code, 9 runs (154 to 157 atoms): 256 to 1,517 s each on 16 vCPUs (AMD EPYC, Intel Xeon).", "a run of our DFT code that needed more memory, 2 runs (154 to 157 atoms): 186 to 620 s each on 16 vCPUs (AMD EPYC, Intel Xeon).", "rev-vdW-DF2 single point on a slab in our DFT code, with a search for lower electronic states, 2 runs (154 to 157 atoms): 259 to 1,027 s each on 32 vCPUs (AMD EPYC, Intel Xeon).", "a search for a fragment's poses with the learned potential PET-MAD (103 atoms): 84 s on 16 vCPUs (AMD EPYC).", "a search for a fragment's poses among spectators with the learned potential PET-MAD (157 atoms): 416 s on 16 vCPUs (AMD EPYC).", "rev-vdW-DF2 single point on a slab in our DFT code, with a search for lower electronic states, 2 runs (154 atoms): 61 to 548 s each on 16 vCPUs (AMD EPYC).", "r²SCAN+rVV10 single point on a slab in our DFT code, with a search for lower electronic states, 2 runs (154 to 157 atoms): 332 to 943 s each on 16 vCPUs (AMD EPYC, Intel Xeon).", "optB88-vdW single point on a slab in our DFT code, with a search for lower electronic states, 2 runs (154 to 157 atoms): 117 to 231 s each on 16 vCPUs (AMD EPYC, Intel Xeon).", "RPBE single point on a slab in our DFT code, with a search for lower electronic states, 2 runs (154 to 157 atoms): 88 to 96 s each on 16 vCPUs (AMD EPYC).", "rev-vdW-DF2 force constants of an adsorbate by finite differences in our DFT code (157 atoms): 627 s on 16 vCPUs (AMD EPYC)."]}